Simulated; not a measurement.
{"formula": "HoPtSb", "space_group": "F-43m", "property": "infrared spectrum", "method": {"name": "r²SCAN, from the harmonic vibrations at Γ and the Born charges", "program": "our DFT code", "known_error": "In our tests of r²SCAN on 200 measured infrared and Raman lines of 41 crystals, half of the frequencies were within 1.6% and nine in ten within 7%, soft ones worst, but no intensity was compared with a measurement; none of those tests used our PAW files with 4f in the core."}, "notes": ["By symmetry, the optical modes are 2T2, seen in both Raman and infrared spectra.", "Only a few kinds of bond are examined in naming a mode's motion, so it may also stretch others.", "The lines are at their harmonic, transverse frequencies. Stability away from Γ wasn't calculated. Intensities are areas, averaged over directions and for a mole of the formula as it's written. A relative one has the largest as 100. Only the main shares of the kinetic energy are given.", "The remaining notes are on the crystal's structure and ground state.", "Ho is calculated as trivalent, with its 4f electrons held in the core, so their moment and levels are left out. Its PAW file is pslibrary's, regenerated with an added f projector that was set by agreement with VASP.", "The ground state's band edges weren't searched for again with spin–orbit coupling, so its gap with that may be too wide. The ground state's two gaps alone don't show whether spin–orbit coupling has inverted the bands.", "With spin–orbit coupling a gap in r²SCAN is usually too narrow, unless the bands are inverted, so it needn't be nearer the real one than the gap without.", "The ground state's values with spin–orbit coupling are our DFT code's without it, plus the changes that VASP finds in r²SCAN, since our DFT code can't add it with our PAW files that hold 4f electrons in the core."], "caution": "Some of these results are doubtful; see the notes after them.", "structure": {"cell": {"a": 6.548}, "sites": [["Ho", "4a", 0, 0, 0], ["Pt", "4c", 0.25, 0.25, 0.25], ["Sb", "4b", 0.5, 0.5, 0.5]], "relaxed_in": "r²SCAN", "starting_structure": "a calculated one from the Materials Project"}, "values": {"infrared_active_lines": 2, "strongest_line_cm-1": 128, "its_intensity_km_per_mol": 72.4, "total_intensity_km_per_mol": 111, "highest_polar_longitudinal_frequency_cm-1": 153, "lines": [{"frequency_cm-1": 128, "symmetry": "T2", "relative_intensity": 100, "raman_active": true, "kinetic_energy": "Pt 56%, Sb 33%", "motion": "stretches Pt–Sb"}, {"frequency_cm-1": 151, "symmetry": "T2", "relative_intensity": 53, "raman_active": true, "kinetic_energy": "Ho 55%, Sb 42%"}]}, "ground_state": {"method": "r²SCAN", "program": "our DFT code", "energy_above_hull_meV_per_atom": 0, "magnetic_order_without_4f_moments": "none"}, "notes_on_the_results": {"notes": ["The Born charges, as means over directions and each element's atoms, are 1.75 for Ho, −1.93 for Pt and 0.18 for Sb. A flat surface's strongest phonon polariton, at which the permittivity is −1, lies at 131 cm⁻¹.", "Spin–orbit coupling more than halves the gap in r²SCAN, so these values, which leave it out, may be far off.", "The remaining notes are on the crystal's structure and ground state.", "Without spin–orbit coupling, a narrow gap in r²SCAN of a compound of Sb, Te, Hg or Tl can be too wide as well as too narrow."]}, "run_times": {"this_property": ["Our DFT code, r²SCAN DFPT Γ-point phonons, permittivity and Born charges with their ground state (3 atoms, 8×8×8 k-mesh, 10×10×10 non-uniform k-mesh for the field's response in a reduced basis): 2.6 min on 4 vCPUs (AMD EPYC)."]}}